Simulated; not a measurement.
{"formula": "Ag2FeSbO6", "space_group": "P2_1/c", "property": "effective masses", "method": {"name": "r²SCAN+U without spin–orbit coupling or phonons, as the bare bands' conductivity masses, averaged over each edge's carriers at 300 K", "program": "The DFT code and BoltzTraP2 26.3.1"}, "notes": ["A carrier's mass is the harmonic mean over directions.", "The distance to the next band is the least at one k-point, among the states within 0.1 eV of the edge.", "The moments are held in their order, which a real crystal may have lost at 300 K. Another order, even of nearly the same energy, can halve or double a heavy mass.", "Values are capped at 50 mₑ. A heavier mass is only rough, and the interpolation's noise can make it far too light.", "These masses can depend strongly on the U, and with the same U two codes differed by a quarter in one of our tests. Real carriers in such a crystal may hop as small polarons, which are left out.", "The remaining notes are on the crystal's structure and ground state.", "r²SCAN+U can choose the wrong magnetic order, or give one to a crystal that really has none."], "caution": "Some of these results are doubtful; see the notes after them.", "structure": {"cell": {"a": 5.356, "b": 5.482, "c": 9.44, "beta": 123.49}, "sites": [["Ag", "4e", 0.231, 0.0642, 0.7209], ["Fe", "2a", 0, 0, 0], ["Sb", "2d", 0.5, 0, 0.5], ["O", "4e", 0.1407, 0.047, 0.2561], ["O", "4e", 0.2714, 0.7136, 0.0595], ["O", "4e", 0.3576, 0.219, 0.067]], "relaxed_in": "r²SCAN+U (U = 2.5 eV on Fe)", "starting_structure": "a calculated one from the Open Quantum Materials Database"}, "values": {"electron_mass_mₑ": 5.5, "electron_masses_by_direction_mₑ": {"along b": 2.4, "at 5° from c": 8.2, "at 5° from the normal to the bc plane": "over 50"}, "electron_density_of_states_mass_mₑ": 9.4, "effective_density_of_conduction_states_at_300_K_per_cm3": 7.2e+20, "distance_to_the_next_conduction_band_of_its_spin_eV": 0.0, "hole_mass_mₑ": 8.0, "hole_masses_by_direction_mₑ": {"along b": 5.1, "at 11° from the normal to the bc plane": 10, "at 11° from c": 12}, "hole_density_of_states_mass_mₑ": 8.8, "effective_density_of_valence_states_at_300_K_per_cm3": 6.6e+20, "distance_to_the_next_valence_band_of_its_spin_eV": 0.0}, "ground_state": {"method": "r²SCAN+U", "program": "dft", "energy_above_hull_meV_per_atom": 135, "magnetic_order": "antiferromagnetic"}, "notes_on_the_results": {"notes": ["Electrons: 2.43 mₑ along b, 8.25 at 5° from c and 58 at 5° from the normal to the bc plane, with a harmonic mean of 5.45. Their density-of-states mass, with all bands and valleys, is 9.39 mₑ. At the edge's own wavevector, the next band of its spin lies 0.22 eV higher. Among the states within 0.1 eV of the edge, that vertical distance falls to zero.", "The gap of these bands, 0.45 eV, is well under HSE06's, 1.59, but HSE06 can overstate the gaps of such compounds, so either may be the nearer.", "The real crystal may be a metal, without these band edges.", "The magnetic cell is twice as large as the crystal's primitive cell. That folds the bands, so the next band can be the same one, brought from another wavevector.", "The remaining notes are on the crystal's structure and ground state.", "The crystal has moments on Ag, which has no U, and in our tests on such compounds the gap in r²SCAN+U was typically a third of HSE06's."], "on_the_method": {"known_error": "We have no test on magnets or on bands as narrow as its electrons' and holes', whose masses depend strongly on the functional and the U, and whose real carriers often hop as small polarons."}}, "run_times": {"this_property": ["r²SCAN+U single point with band energies, 10 runs (40 atoms, 96 k-points, spin-polarised): from 30 s (bands at 2 k-points) to 2.4 min (bands at 160 k-points) on 16 vCPUs (AMD EPYC), summing to 17 min.", "BoltzTraP2, band interpolation and Boltzmann transport (40 atoms, 30 bands, 536 irreducible k-points): 8 s on 4 vCPUs (Intel Xeon).", "Together these used 4.5 vCPU-hours."]}}